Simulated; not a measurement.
{"formula": "Lu6WO12", "space_group": "R-3", "property": "electronic permittivity and Born charges", "method": {"name": "HSE06 perturbation theory, with the ions held, on the structure from r²SCAN", "program": "dft", "known_error": "In our tests of HSE06 on 19 crystals without moments, the electronic permittivity was typically 2% from the measured one, and at worst 35% too low."}, "notes": ["The indices and the reflectance, at normal incidence, hold well below the gap and above the vibrations, and the polarisability is by Clausius and Mossotti's relation. A single permittivity is a mean over directions, and the single index and the reflectance follow from the mean electronic permittivity. The principal indices are listed lowest first, and the birefringence is their spread.", "Tensors have x along a and y in the plane of a and b, and a Born tensor is that of the atom at its site's listed position, with a row for each direction of the field. An element's sites are numbered in the structure's order.", "The structure's stability wasn't tested in HSE06.", "The values leave out spin–orbit coupling.", "The remaining notes are on the crystal's structure and ground state.", "In a wide-gap oxide of Ti, V, Nb, Ta, Mo or W, the gap in r²SCAN is typically 0 to 15% below the measured edge of absorption, by our tests.", "With spin–orbit coupling a gap in r²SCAN is usually too narrow, so it needn't be nearer the real one than the gap without."], "structure": {"cell": {"a": 9.601, "c": 9.118}, "sites": [["Lu", "18f", 0.0394, 0.2535, 0.6422], ["W", "3a", 0, 0, 0], ["O", "18f", 0.0301, 0.2208, 0.3981], ["O", "18f", 0.0336, 0.1835, 0.8852]], "relaxed_in": "r²SCAN", "starting_structure": "a calculated one from the Alexandria database"}, "values": {"electronic_permittivity": 4.06, "refractive_index": 2.02, "principal_refractive_indices": [1.987, 2.03, 2.03], "birefringence": 0.043, "reflectance_below_the_gap": 0.114, "electronic_polarisability_Å3_per_formula_unit": 29.3, "electronic_permittivity_tensor": [[4.12, 0, 0], [0, 4.12, 0], [0, 0, 3.95]], "born_charges_e": [{"site": "Lu", "mean": 3.8, "tensor": [[3.88, 0.28, -0.29], [0.22, 3.75, -0.23], [-0.38, 0.16, 3.78]]}, {"site": "W", "mean": 7.72, "tensor": [[8.25, -0.23, 0], [0.23, 8.25, 0], [0, 0, 6.67]]}, {"site": "O1", "mean": -2.49, "tensor": [[-2.7, -0.25, -0.1], [-0.2, -2.46, 0.14], [-0.04, -0.06, -2.3]]}, {"site": "O2", "mean": -2.6, "tensor": [[-1.98, 0.77, -0.35], [0.71, -3.23, 1.01], [-0.43, 1.18, -2.6]]}]}, "ground_state": {"method": "r²SCAN", "program": "dft", "energy_above_hull_meV_per_atom": 0, "magnetic_order": "none"}, "run_times": {"this_property": ["HSE06 single point (19 atoms, 3×3×3 k-mesh): 43 s on 16 vCPUs (AMD EPYC).", "HSE06 DFPT permittivity and Born charges with their ground state (19 atoms, 3×3×3 k-mesh): 8.0 min on 16 vCPUs (AMD EPYC).", "Together these used 2.3 vCPU-hours."]}}